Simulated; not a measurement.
{"formula": "ZnCrSnF6", "space_group": "Cc", "property": "magnetic ground state among collinear orders", "method": {"name": "r²SCAN+U (U = 1 eV on Cr)", "program": "dft", "known_error": "On oxides and halides with a U in our tests, it told rightly whether a magnet has a net moment or is an antiferromagnet in 158 of 184, missed measured ordered moments by 0.3 μB on average, and gave an order to 10 of 11 that really have none. Its competing phases and elements may have used any of our builds. Put on one zero, their energies agreed within 0.13 meV per atom in nine of ten, but about one magnetic run in fifty ended in another state."}, "notes": ["The moments are spins alone, and a site's is that within a sphere whose radius is about 0.4 of its atom's shortest bond.", "The values with spin–orbit coupling rest on a further run, with no atom moved and the spins started along c. All the others leave it out.", "In our tests on five chlorides and bromides, the gap in r²SCAN with a U was up to 1.5 eV too narrow. We have tested no fluoride, whose gap may be several eV too narrow.", "With a U, an order of the d orbitals can distort a crystal far more than it really does."], "caution": "Some of these results are doubtful; see the notes after them.", "structure": {"cell": {"a": 5.248, "b": 10.668, "c": 9.933, "beta": 94.32}, "sites": [["Zn", "4a", 0, 0.1371, 0], ["Cr", "4a", 0.016, 0.1646, 0.4784], ["Sn", "4a", 0.0187, 0.496, 0.2301], ["F", "4a", 0.172, 0.0091, 0.4158], ["F", "4a", 0.1947, 0.3692, 0.8655], ["F", "4a", 0.2281, 0.3589, 0.3506], ["F", "4a", 0.3374, 0.2167, 0.5781], ["F", "4a", 0.3414, 0.1951, 0.0593], ["F", "4a", 0.363, 0.4893, 0.6248]], "relaxed_in": "r²SCAN+U (U = 1 eV on Cr)", "starting_structure": "a calculated one from the Alexandria database"}, "values": {"magnetic_order": "ferromagnetic", "kind_of_order_is_decided_in_this_method": false, "net_moment_μB_per_formula_unit": 4.0, "magnetisation_T": 0.34, "site_moments_μB": {"Cr": 3.06}, "with_spin_orbit": {"sizes_of_spin_moments_μB": {"Cr": 3.06}, "net_spin_moment_μB_per_formula_unit": 4.0}, "without_it_on_the_same_k_points": {"sizes_of_spin_moments_μB": {"Cr": 3.06}, "net_spin_moment_μB_per_formula_unit": 4.0}, "list_of_orders": [{"order": "spins opposed in all of the Cr–Cr pairs at 5.25 Å, half at 5.74 Å and half at 5.94 Å", "energy_meV_per_magnetic_atom": 0.0}, {"order": "parallel spins", "energy_meV_per_magnetic_atom": 0}, {"order": "spins opposed in all of the Cr–Cr pairs at 5.25 Å, all at 5.74 Å and half at 5.94 Å", "energy_meV_per_magnetic_atom": 0.0}, {"order": "spins opposed in none of the Cr–Cr pairs at 5.25 Å, half at 5.74 Å and none at 5.94 Å", "energy_meV_per_magnetic_atom": 0.1}]}, "ground_state": {"method": "r²SCAN+U", "program": "dft", "energy_above_hull_meV_per_atom": 106}, "notes_on_the_results": {"notes": ["By their coarse meshes of k-points, the list's energies can be several meV off.", "The lowest orders that were compared lie within 1 meV per magnetic atom of each other, so in this method the crystal would order only below about 10 K, if at all, unless other pairs of spins couple more strongly.", "The crystal's relaxation moved far from the starting structure.", "The crystal's relaxation began in space group P-31c with 18 atoms in the primitive cell, and didn't keep that symmetry.", "The magnetic order is undecided, since the lowest states are too close to rank with confidence. One of them has opposed spins and no net moment, and the values are for another.", "This is the lowest state found from 15 collinear starts. The list's distances and energies, per Cr, are from rougher runs with fewer k-points, on the structure relaxed from parallel spins. The gap depends on the order: in r²SCAN+U and on the same k-points, another state, with opposed spins and no net moment, has a gap that is 0.13 eV wider. The list leaves out further states, from +0.1 up.", "The electrons with a U may settle in several states, and this is the lowest that a search found in this cell. The orbitals with a U have less symmetry than the starting structure, and the atoms were free to follow. A run that starts from free atoms' orbitals, with high parallel spins, ends instead in a metal. That lies 29 meV per atom above the lowest state that a search of the orbitals finds, with both on a starting guess that a learned potential had relaxed and DFT hadn't."]}}